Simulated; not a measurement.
{"formula": "AgCdInS3", "space_group": "Cm", "property": "surface energy and band edges", "of": {"face": "(1 0 0)", "terminations": ["AgS, with InS at 2.03 Å beneath it as cut", "Cd, with S at 0.08 Å beneath it as cut"]}, "method": {"name": "r²SCAN+rVV10 on a slab", "program": "dft"}, "notes": ["The cut breaks 4.2 Ag–S (2.54 Å) and 4.2 Cd–S (2.49 Å) bonds per nm², for the two new faces together.", "The slab's two sides differ, so its energy and stress are their means, and any pair of numbers is in the order of the terminations.", "The slab is bare and stoichiometric. A learned potential (PET-OMat) chose its cut.", "The remaining notes are on the crystal's structure and ground state.", "r²SCAN+rVV10 puts Cu's and Ag's filled d levels too high, so such a compound's gap is typically 0.6 to 1.1 eV too narrow, and can close."], "caution": "Some of these results are doubtful; see the notes after them.", "structure": {"cell": {"a": 13.647, "b": 4.076, "c": 5.87, "beta": 115.59}, "sites": [["Ag", "2a", 0, 0, 0], ["Cd", "2a", 0.3358, 0, 0.3373], ["In", "2a", 0.6627, 0, 0.6511], ["S", "2a", 0.167, 0, 0.9073], ["S", "2a", 0.5004, 0, 0.2547], ["S", "2a", 0.829, 0, 0.5848]], "relaxed_in": "r²SCAN+rVV10", "starting_structure": "a calculated one, made by putting other elements into a structure from the Materials Project or the Crystallography Open Database and relaxing it with the learned potential PET-OMat", "slab": {"atoms": 24, "thickness_A": 24.6, "surface_cell": {"a": 4.08, "b": 5.87, "gamma": 90.0}}}, "values": {"mean_surface_energy_J_per_m2": null, "ionisation_energy_eV": null, "electron_affinity_eV": null}, "ground_state": {"method": "r²SCAN+rVV10", "program": "dft", "energy_above_hull_meV_per_atom": 20, "magnetic_order": "none"}, "notes_on_the_results": {"notes": ["As cut, the slab seems to have an electric field inside, from a polar cut or from charge that passes between its sides, and it wasn't relaxed. Another termination of this face needn't have one. Such a field tilts a slab's levels, and makes its energy depend on its thickness. So its figures are unreliable, and none is given as a value."], "on_the_method": {"known_error": "None applies, since it gives no value."}}, "run_times": {"this_property": ["The learned potential PET-OMat, first guess at the structure, which DFT may not use (6 atoms): 11 s on 4 vCPUs (Intel Xeon).", "The learned potential PET-OMat, screening and relaxations of candidate slabs, 5 runs (at most 128 atoms): from 38 s (1 face) to 3.0 min (15 faces) on 16 vCPUs, summing to 6.0 min.", "r²SCAN+rVV10 relaxation in a fixed cell (36 atoms, 8 k-points, cell with vacuum, 5 steps): 1.9 min on 4 vCPUs (Intel Xeon 6975P-C).", "r²SCAN+rVV10 relaxation in a fixed cell (54 atoms, 8 k-points, cell with vacuum, 5 steps): 74 s on 16 vCPUs (AMD EPYC).", "r²SCAN+rVV10 single point, 7 runs: from 9 s (6 atoms, 196 k-points) to 2.2 min (24 atoms, 140 k-points, cell with vacuum) on 4 vCPUs, summing to 6.7 min.", "r²SCAN+rVV10 single point, 7 runs: from 8 s (12 atoms, 112 k-points) to 2.9 min (48 atoms, 56 k-points, cell with vacuum) on 16 vCPUs (AMD EPYC), summing to 7.3 min.", "r²SCAN+rVV10 single point (48 atoms, 16 k-points, cell with vacuum): 5 s on one H100 GPU.", "r²SCAN+rVV10 single point with band energies (54 atoms, 15 k-points, bands at 22 k-points, cell with vacuum): 2.7 min on 16 vCPUs (AMD EPYC).", "r²SCAN+rVV10 single point with band energies (6 atoms, 135 k-points, bands at 1 k-point): 8 s on 4 vCPUs (Intel Xeon 6975P-C).", "HSE06 single point with band energies (6 atoms, 135 k-points, bands at 1 k-point): 31 s on 16 vCPUs (Intel Xeon).", "r²SCAN+rVV10 single point with band energies (6 atoms, 135 k-points, bands at 1 k-point): 11 s on 4 vCPUs (Intel Xeon).", "r²SCAN+rVV10 single point, 12 runs: from 7 s (12 atoms, 112 k-points) to 9.2 min (72 atoms, 50 k-points, cell with vacuum) on 16 vCPUs, summing to 26 min.", "r²SCAN+rVV10 single point (6 atoms, 180 k-points): 20 s on 4 vCPUs (Intel Xeon).", "HSE06 single point (36 atoms, 6 k-points, cell with vacuum): 66 s on 16 vCPUs (AMD EPYC).", "Together these used 13 vCPU-hours and 5 s of an H100.", "These runs were for 7 cuts of its faces together."]}}